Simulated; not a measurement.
{"formula": "SrPtCu2", "space_group": "R3m", "property": "electric field gradients and quadrupole couplings", "method": {"name": "r²SCAN", "program": "dft", "known_error": "These runs use's own PAW data, which differ from the ground state's."}, "notes": ["The gradients are for atoms at rest. Vzz is the tensor's principal value of largest size. A coupling is the size of eQVzz/h, for the isotope's tabulated quadrupole moment Q (Stone, IAEA, INDC(NDS)-0833, 2021). A site's number counts its element's sites in the structure's order.", "Spin–orbit coupling is left out, which can move the gradients at and beside Pt. In our tests it moved some heavy elements' by next to nothing, and Bi's in Bi₂Se₃ by over half.", "At Sr, Cu1 and Cu2, a coarser mesh of k-points may change the gradient by up to a quarter, or by 0.04 × 10²¹ V/m² where it is small.", "We haven't compared a gradient at Pt with measurement, so the known error doesn't cover it."], "structure": {"cell": {"a": 4.298, "c": 15.549}, "sites": [["Sr", "3a", 0, 0, 0], ["Pt", "3a", 0, 0, 0.1929], ["Cu", "3a", 0, 0, 0.5043], ["Cu", "3a", 0, 0, 0.8144]], "relaxed_in": "r²SCAN", "starting_structure": "a calculated one from the Alexandria database"}, "values": {"sites": {"Sr": {"Vzz_1e21_V_per_m2": -8.87, "asymmetry": 0.0, "isotope": "87Sr", "quadrupole_coupling_size_MHz": 65.4, "highest_NQR_line_MHz": 10.9}, "Pt": {"Vzz_1e21_V_per_m2": 27.0, "asymmetry": 0.0, "Vzz_axis": "along c"}, "Cu1": {"Vzz_1e21_V_per_m2": 4.94, "asymmetry": 0.0, "isotope": "63Cu", "quadrupole_coupling_size_MHz": 26.3, "highest_NQR_line_MHz": 13.1}, "Cu2": {"Vzz_1e21_V_per_m2": 6.94, "asymmetry": 0.0, "isotope": "63Cu", "quadrupole_coupling_size_MHz": 36.9, "highest_NQR_line_MHz": 18.4}}}, "ground_state": {"method": "r²SCAN", "program": "dft", "energy_above_hull_meV_per_atom": 65, "magnetic_order": "none"}, "notes_on_the_results": {"notes": ["By Löwdin's projections in the DFT code, Pt's d orbitals hold 9.24 electrons, and dxy + dx²−y² − (dxz + dyz)/2 − dz² is −0.08, with z along the axis of Vzz. These counts move charge from anions to cations, so they compare only between sites with like neighbours, and to about 0.03 electron. A positive imbalance makes Vzz more positive, but uneven p orbitals, which aren't counted, often outweigh it.", "The gradient at Pt is what is left of large parts that cancel."]}, "run_times": {"this_property": ["r²SCAN single point with electric field gradients (4 atoms, 16,000 k-points): 3.9 min on 4 vCPUs (Intel Xeon).", "r²SCAN single point with electric field gradients on a coarser k-mesh as a check (4 atoms, 5,400 k-points): 44 s on 4 vCPUs (Intel Xeon).", "r²SCAN single point (4 atoms, 2,560 k-points): 1.7 min on 4 vCPUs (Intel Xeon).", "Together these used 25 vCPU-minutes."]}}